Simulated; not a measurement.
{"material": "bilayer VOsTe₄", "family": "van der Waals bilayers", "design": {"layer": "VOsTe4"}, "method": "The DFT code. r²SCAN+rVV10 with PAW at 500 eV (700 eV for the lattice) and 0.1 eV of Gaussian smearing, on two layers in about 14 Å or more of vacuum. The lattice and atoms are relaxed, and again with the layers pressed up to 1.2 Å closer, and the lower minimum is kept. Then one layer is moved in steps of 0.1 to 0.25 Å, and the planes of atoms are nudged. Band gaps are found on a k-mesh, where any spin–orbit shift is r²SCAN's, and any shift to HSE06 is interpolated from a mesh that may be coarser.", "check_against_measurements": {"summary": "Against the shear modes of few-layer graphene, hBN and 18 stacks of chalcogenides, measured by Raman scattering or pump and probe, the mean shear stiffness was 38% off in a change between two of them, and it met the check's bar only without Bi₂Te₃ (Zhao et al., 2014), which had been set aside beforehand. It was too low in every case, and by 26 to 62% in the tellurides, among them MnBi₂Te₄ (Bartram et al., 2022), the only magnet or ternary, and one crystal's softer direction was threefold off (Froehlicher et al., 2017). Against breathing modes the normal stiffness was too low in 17 of 20 crystals, and most of its error is from Bi₂Te₃ and MnBi₂Te₄, whose measurements others contradict. The gap was 0.15 Å wider on average than 26 bulk crystals' (Crystallography Open Database), or 0.08 Å without the four whose outermost atoms are pnictogens. The work of separation missed its bar, and at 0.19 J/m² off in a change did no better than predicting none.", "properties": {"shear stiffness": {"bar": "met", "least_change_taken_as_resolved": "40%"}, "normal stiffness": {"bar": "missed, with an error in a change of 76% on all 20 crystals, against a bar of 28%, and 104% for predicting no change", "least_change_taken_as_resolved": "80%"}, "gap between the layers": {"bar": "missed, with an error in a change of 0.33 Å, against a bar of 0.15, and 0.64 for predicting no change", "least_change_taken_as_resolved": "0.35 Å"}}, "failed": {"work of separation": "an error in a change of 0.19 J/m², against a bar of 0.10 and 0.19 for predicting no change"}}, "no_result": "The electrons did not reach self-consistency.", "run_times": ["r²SCAN+rVV10 relaxation of the lattice in the DFT code, 2 runs (24 atoms): 1,682 to 4,998 s each on 16 vCPUs (AMD EPYC, Intel Xeon).", "a step, with no result, 2 runs: 15,021 to 23,904 s each on 16 vCPUs (AMD EPYC, Intel Xeon).", "r²SCAN+rVV10 relaxation, 3 runs (12 to 24 atoms): 266 to 832 s each on 16 vCPUs (AMD EPYC, Intel Xeon).", "r²SCAN+rVV10 single points, 77 runs (24 atoms): 146 to 1,111 s each on 16 vCPUs (AMD EPYC, Intel Xeon).", "r²SCAN+rVV10 single points, with no result: 1,902 s on 16 vCPUs (Intel Xeon).", "r²SCAN+rVV10 relaxation of the lattice in the DFT code (24 atoms): 5,299 s on 16 vCPUs (AMD EPYC)."]}